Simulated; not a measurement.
{"film": "Ru", "face": "Ru(0001)", "precursor": "RuF5", "co_reactants": ["SiH(CH3)3"], "about": "A calculated cycle of thermal atomic layer deposition (ALD), in growth on one face of the film itself, so it says nothing of nucleation on another material. Its values are calculated, and use a measurement only where they say so. The precursor and the process may never have been tried, and volatility wasn't calculated. * marks an adsorbed species, (g) a gas and (s) a solid. Formulas show which atoms are joined, and no multiple bonds.", "caveat": "In rev-vdW-DF2's tests of this slab with Cl, CO and an adatom, a finer k-mesh than the energies' moved an energy of adsorption by up to 0.01 eV (0.5%), a wider cell (where the site was the same) by 0.01 eV (0.6%), and more held layers by 0.07 eV (3.3%), where the percentages are of those energies' mean size.", "series": ["Thermal ALD on Ru(0001) with SiH(CH3)3, in which the metal's precursor changes", "Thermal ALD on Ru(0001) from RuF5, in which the co-reactant changes", "Thermal ALD from RuF5 and SiH(CH3)3, in which the film or its face changes"], "conditions": "RuF5 at 10 Pa for 2 s, then SiH(CH3)3 at 100 Pa for 10 s, each followed by 5 s in vacuum. Single RuF5 units are in equilibrium with larger molecules, which are taken to land as such units with no barrier. ", "method": {"slab": "The slab was cut from the crystal at rev-vdW-DF2's lattice (a = 2.711, c = 4.276 Å), and is 6.4 Å thick, with its lowest 50% of atoms held.", "dft": "Plane-wave PAW DFT in our DFT code. Each adsorbed fragment and each step was calculated alone on a slab about 11 to 14 Å wide. Learned potentials proposed poses and paths, and rev-vdW-DF2 gave the structures and the adsorbates' harmonic vibrations. r²SCAN+rVV10, optB88-vdW and RPBE are single points on those. optB88-vdW is close kin to rev-vdW-DF2, so their agreement shows little. RPBE has no dispersion, and can leave a molecule unbound on those structures, which acts as a false barrier to its landing, so its kinetics means little for bulky precursors.", "network": "The steps were listed by rule: the loss of each ligand, the scissions of small fragments, chosen transfers of H and of ligands, and the ways to volatile products. A step outside that list may be faster. A metal complex or silane that any of our cycles doses is taken only in the pose in which it lands, even where a step makes it on the face. Some have a form that is lower by 0.2 to about 2 eV, so such a step can be far too slow. No step here joins C* to C2*, which can matter. ", "rates": "Harmonic transition-state theory, on the adsorbates' own modes less a saddle's lowest, with those under 50 cm⁻¹ raised to that, and ideal gases with their full entropy. There's no tunnelling, and equivalent paths count once. Diffusion and a molecule's landing in its adsorbed state are assumed to have no barrier. An atom joins or leaves a solid, with no barrier, as a bare adatom. On a flat face a lone one usually lies well above the solid, so the last ligand may leave more easily at a real step or island. A metal atom can also do so with one of the face's O, as at a kink, and in a further run with one halogen. Either can give etching, which may or may not be real. Where DFT's layers of a compound film's own elements, or of Al or Zn, gather into islands, atoms also pass straight between those and the solids, which can speed etching as well as growth, though a step's values are a lone adatom's. Other atoms first have to leave theirs.", "simulation": "Our own mean-field rate equations, with 15 sites a nm² and nothing fitted to measurements, ran from the clean face for up to 100 cycles. Residues can go on building up for thousands, so even a growth that isn't marked as still changing may later fall, or stop. By-products never return, one with a metal, Si or B but no C or H leaves no faster than its vapour pressure in that functional allows (where it isn't also a reactant, and the calculated solids and 100 Pa of O2 can make it up; RPBE's is often many powers of ten above the others', and can give false etching), and the face keeps its structure. In a cycle, residues stay on top and block the face, and a solid that their chemical potentials favour is only noted. The precursor was also run by itself, on the steps that all its cycles on this face share, and once more with its metal's carbides, nitrides, oxides and phosphides free to grow and one atomic layer of the film within reach. Any carbon of its own can also become graphite, with no barrier, in a third such run, and in no other. In those three its own O, and its N except on a nitride, are crowded as its other fragments are. No other solid has a surface of its own, so the model can miss the growth of an oxide that ends a real window. The cycles ended sooner only where they repeated exactly, or were very slow to integrate. Any others are marked as still changing if their deposit varied by over 5% plus 0.005 atoms a nm² in the last 30, unless they swing. A swing's mean can depend on the time steps. Si or B that nothing takes up stays adsorbed, so its dose limits itself by assumption. Bare foreign adatoms that are under 1e-20 a site name no solid, unless the face also holds islands of them, or bare carbon chains. A gas whose solids weren't calculated is assumed to have another halide's vapour pressure: RuF3 takes RhF3's and RuF4 takes RhF4's. In rev-vdW-DF2 at 300 °C, 37 pairs of one metal's like chlorides, bromides and iodides, of which at least one was under 100 Pa, differed by a mean 0.8 powers of ten (6% of the free energy of vaporisation), and Mo's and Rh's fluorides by up to 4.", "crowding": "A fragment's binding weakens as in DFT's layers of it, or of one with the same two or more atoms other than H, and steeply beyond the densest, which a small cell can make too sharp for a large ligand. Any other, and NH3, is raised by the layer's spreading pressure times its van der Waals footprint, and if it's volatile by at most its binding. Any attraction in DFT's layers is left out, unless single atoms gather into islands. A gas with a calculated vapour pressure counts as volatile above 1e-4 Pa, a sharp switch that can itself start or stop the growth. Only this cycle's own layers lend their curves, so another cycle on this face may crowd the same fragment differently. A molecule that may lie on top of the layer takes almost no room, so one that evaporates slowly can pile up past a layer. A metal complex's saddle is raised as its reactants are, and any other by the mean of its two sides. There are no hydrogen bonds between unlike species, so NH3 and H2O are hindered too much. In 5678 of our rev-vdW-DF2 calculations of a fragment or a saddle in a layer of another, made after this rule was chosen, the mean rise was 0.52 eV, and 0.80 eV by this rule, whose mean error was 0.50 eV (77% of the rises' mean size). 40% of those layers were of O, CO, Cl or F, and 75% on pure metals. A full layer can jam, since a step's products need their whole size in it, which can give a false lack of growth. Growth can be very sensitive to those sizes: making one residue 7% smaller cut one cycle's a hundredfold, and giving fragments that differ only in H their own sizes, in place of one, moved some onsets by over 200 K, in several functionals alike. The model also assumes that H crowds only H, that bare metal atoms crowd only each other, that a co-reactant's own O, N, halogen, Si, B, Al or Zn species crowd only each other (but for O beside a halide or oxide precursor), and that all the rest crowd each other. In DFT's layers those groups do crowd each other. The assumption stands in for a real layer's defects and for reactions on top of it, so the groups' amounts can add up to more than a real face holds. One further run has a single group."}, "checks_against_measurements": ["This model missed our pass mark against published processes (70% of each outcome right, and temperatures within 50 K, better than guessing their median and 75% in order). So did an earlier version, whose cases guided its changes. It ran at its own doses, on flat faces, and is fitted to no case, but wasn't built blind to any. Growth counted, self-limited or not, at any temperature that the paper tried, unless one foreign solid stayed favoured. The figures are rev-vdW-DF2's. Its new cases are too few for a pass. Of 6 processes that grew the metal, it grew it in 3, but all of those are just old cases with one more dose. In 6 that grew an oxide or a nitride, it grew no metal, but nothing else either. For 7 precursors, its temperatures of decomposition were a mean 219 K from the published ones (42% of the absolute temperature; +162 K with its sign), or 120 K (23%; +40 K) if their carbon can become graphite, against 85 K for guessing their median. Many of the published ones are only upper bounds, and one is disputed. On the old cases, which are no test of the changes, it grew the metal in 19 of the 24 that did (RPBE in 4, and rev-vdW-DF2 in 2 if every adsorbate crowds every other), and wrongly in 3 of the 11 that didn't. It was off by 78 K (16%; +58 K) in 18 lowest reported temperatures of growth, against 47 K for guessing, and by 267 K (50%; +255 K) in 8 of decomposition, or 126 K (24%; +37 K) with graphite, against 86 K. Temperatures outside 50 to 650 °C count as those ends, and without graphite 9 of the 15 precursors didn't decompose below 650 °C. Most of the processes that grew the metal burn the ligands of Ru, Rh or Ir, and none confirms the model's growth from a chloride, or of a silicide or an aluminide.", "Against the tabulated enthalpies of 26 whole reactions of 12 precursors (halides, carbonyls and RuO₄), for each molecule of precursor, the mean absolute error was 1.57 eV (47% of the mean size) in rev-vdW-DF2, 1.59 (47%) in r²SCAN+rVV10, 1.94 (57%) in optB88-vdW and 1.76 (52%) in RPBE. Every one was too far uphill in every method, so the methods' spread doesn't show this error. VASP repeated three of them in all but RPBE, and was a further 0.05 to 0.36 eV uphill (2% to 13% of the error). In rev-vdW-DF2, 93 differences between them of over 0.3 eV (5.1 on average) were 15% off, and 95% had the right sign. So rev-vdW-DF2 missed our pass mark (0.5 eV and 15%). For 3 that burn two precursors' ligands, the mean absolute error was 5.53 eV (8.9% of the mean size) in rev-vdW-DF2, 4.46 (7.1%) in r²SCAN+rVV10, 5.67 (9.1%) in optB88-vdW and 4.88 (7.8%) in RPBE. So rev-vdW-DF2 missed our pass mark (the same).", "Against 15 barriers of small molecules on Ru, Rh, Ir and NiAl, derived from measurements (three are those of functionals that match molecular beams, one of them RPBE), the mean absolute error was 0.41 eV (46% of the mean size) in rev-vdW-DF2, 0.50 (55%) in r²SCAN+rVV10, 0.35 (39%) in optB88-vdW and 0.16 (18%) in RPBE. On average rev-vdW-DF2 put the 7 from the gas 0.56 eV (77%) too low, the 5 splittings on the surface 0.29 eV (31%) too low and the 3 recombinations 0.28 eV (22%) too high. In rev-vdW-DF2, 29 differences between them of over 0.2 eV (0.87 on average) were 58% off, and 86% had the right sign. So rev-vdW-DF2 missed our pass mark (0.2 eV and 25%, with differences under 50% off and 85% right in sign). RPBE met it. Trends between faces are barely tested. No measured case had a halogen, a precursor or a large ligand, or was on Mo or a silicide.", "Against 9 binding energies of H, O and small molecules on Ru, Rh and Ir, derived from measurements, the mean absolute error was 0.33 eV (29% of the mean size) in rev-vdW-DF2, 0.49 (43%) in r²SCAN+rVV10, 0.33 (29%) in optB88-vdW and 0.29 (25%) in RPBE. In rev-vdW-DF2, all of them were too strong. RPBE's error is mostly that of NH₃ and two alkanes, which it binds too weakly or not at all. In rev-vdW-DF2, 7 differences between them of over 0.2 eV (0.61 on average) were 25% off, and 100% had the right sign. So rev-vdW-DF2 missed our pass mark (0.2 eV and 25%, with differences under 50% off and 85% right in sign). Trends between faces are barely tested. No measured case had a halogen, a precursor or a large ligand, or was on Mo or a compound."], "this_network": {"fragments": 57, "steps": {"with a saddle": 73, "with no saddle on their lowest proposed path": 5, "with an estimated top": 8, "dropped, since a fragment of theirs falls apart by itself": 3}, "layers": 11}, "how_steps_are_given": "All are for the bare face, and count from reactants that lie apart, so crowding changes them. A rate is the constant times each reactant's coverage, and a landing's is for one site at its dose's pressure. The lists of fastest steps rank only scissions, chosen transfers and desorption, and not additions or most other reverse steps, which may be faster.", "cycle": {"simulation": "rev-vdW-DF2's at 275 °C", "outcome": "self-limited growth, with solid C favoured", "its last cycle's balance for each Ru atom, to two figures, without traces but with side reactions, which an endless supply of gas can make huge": "11 [RuF5]2(g) + 3.2 RuF5(g) + 8.2 SiH(CH3)3(g) → Ru(s) + 24 RuF4(g) + 1.8 SiF(CH3)3(g) + 1.1 SiF2(CH3)2(g) + 2.5 SiF3CH3(g) + 2.7 SiF4(g) + 0.17 SiHF3(g) + 7 C2H2(g) + 14 H2(g) + 0.22 CH3(g) + 0.22 CH4(g) + 6.8 HF(g)", "doubt": "On a real face they may stay, or react in another way.", "route": "One closed route along that cycle's net flows, for one unit of Ru. Others run beside it, so its net reaction needn't be the balance.", "net": {"reaction": "1/2 [RuF5]2(g) + 5/3 SiH(CH3)3(g) → Ru(s) + 5/3 SiF3CH3(g) + 5/3 C2H2(g) + 25/6 H2(g)", "electronic energy, and free energy at 200, 300 and 400 °C with each gas at 1 bar, in eV": {"rev-vdW-DF2": [-3.55, -7.51, -8.19, -8.86], "r²SCAN+rVV10": [-2.86, -6.83, -7.5, -8.18], "optB88-vdW": [-3.51, -7.47, -8.14, -8.82], "RPBE": [-3.24, -7.21, -7.88, -8.56]}, "by_other_methods": {"about": "Enthalpy at 298 K, partly from measurement. The gases and the solid's free atoms are in each method, in Gaussians, with rev-vdW-DF2's vibrations. It has no spin–orbit coupling, whose lowering of a heavy atom would put deposition further downhill. No rate or simulation uses it. Against the tabulated enthalpies of 12 reductions of gaseous halides and oxides by H₂, the mean absolute error was 0.46 eV (20% of the mean size) in ωB97M-V, 0.55 (23%) in ωB97M(2) and 0.35 (15%) in CCSD(T). So ωB97M-V missed our pass mark (0.5 eV and 15%). On the 26 reactions by which the slabs' methods were checked, the mean absolute error was 0.72 eV (21% of the mean size) in ωB97M-V, 0.85 (25%) in ωB97M(2) and 0.32 (9.4%) in CCSD(T). On the 3 that burn ligands, the mean absolute error was 1.68 eV (2.7% of the mean size) in ωB97M-V, 1.68 (2.7%) in ωB97M(2) and 0.32 (2.1%) in CCSD(T) (on the 1 that gave a value). No scored case had Rh or Ir.", "enthalpy_at_25_°C_eV": {"ωB97M-V": -5.61, "ωB97M(2)": -5.31}}}, "doses": [{"dose": "RuF5", "sum": "1/2 [RuF5]2(g) + 5/3 SiCH3* → Ru(s) + 5/3 SiF3CH3(g)", "steps": [{"step": "[RuF5]2(g) → 2 RuF5*", "times": "1/2", "rev-vdW-DF2": [-7.02, 0.0, 3.6, 3.3, 1.7], "r²SCAN+rVV10": [-7.65, 0.0, 3.6, 3.6, 3.3], "optB88-vdW": [-7.11, 0.0, 3.6, 3.4, 2.2], "RPBE": [-4.4, 0.0, 0.9, -1.3, -2.8]}, {"step": "RuF5* → RuF4* + F*", "rev-vdW-DF2": [-0.36, 0.29, 10.3, 10.8, 11.2], "r²SCAN+rVV10": [-0.39, 0.39, 9.1, 9.9, 10.4], "optB88-vdW": [-0.43, 0.28, 10.4, 10.9, 11.2], "RPBE": [-0.24, 0.26, 10.6, 11.0, 11.4], "bonds_at_the_saddle": "Ru–F 2.68 Å", "log10_prefactor": 13.3}, {"step": "RuF4* → RuF3* + F*", "rev-vdW-DF2": [-0.51, 0.17, 10.8, 11.1, 11.4], "r²SCAN+rVV10": [-0.37, 0.31, 9.4, 9.9, 10.3], "optB88-vdW": [-0.41, 0.25, 10.0, 10.4, 10.8], "RPBE": [-0.64, 0.02, 12.4, 12.4, 12.5], "bonds_at_the_saddle": "Ru–F 2.14 Å", "log10_prefactor": 12.6}, {"step": "RuF3* → RuF2* + F*", "rev-vdW-DF2": [0.01, 0.43, 8.9, 9.7, 10.3], "r²SCAN+rVV10": [0.03, 0.49, 8.4, 9.3, 9.9], "optB88-vdW": [0.03, 0.44, 8.9, 9.7, 10.2], "RPBE": [-0.04, 0.34, 10.0, 10.6, 11.0], "bonds_at_the_saddle": "Ru–F 2.99 Å", "log10_prefactor": 13.6}, {"step": "RuF2* → RuF* + F*", "rev-vdW-DF2": [-0.41, 0.16, 11.4, 11.7, 11.9], "r²SCAN+rVV10": [-0.42, 0.18, 11.1, 11.5, 11.7], "optB88-vdW": [-0.41, 0.15, 11.5, 11.7, 11.9], "RPBE": [-0.38, 0.15, 11.5, 11.8, 12.0], "bonds_at_the_saddle": "Ru–F 2.54 Å", "log10_prefactor": 13.1}, {"step": "RuF* → Ru* + F*", "rev-vdW-DF2": [0.7, 1.0, 4.5], "r²SCAN+rVV10": [0.65, 1.07, 1.5, 3.4, 4.8], "optB88-vdW": [0.68, 1.09, 1.3, 3.3, 4.7], "RPBE": [0.92, -0.8, 1.6, 3.2], "bonds_at_the_saddle": "Ru–F 2.66 Å", "log10_prefactor": 12.9}, {"step": "SiCH3* + F* → SiFCH3*", "times": "5/3", "rev-vdW-DF2": [-0.48, 0.33, 8.9, 9.6, 10.0], "r²SCAN+rVV10": [-0.43, 0.38, 8.4, 9.1, 9.6], "optB88-vdW": [-0.52, 0.32, 9.1, 9.7, 10.1], "RPBE": [-0.57, 0.31, 9.2, 9.8, 10.2], "bonds_at_the_saddle": "Si–F 2.52 Å", "log10_prefactor": 12.5}, {"step": "SiFCH3* + F* → SiF2CH3*", "times": "5/3", "rev-vdW-DF2": [-0.69, 0.33, 9.2, 9.8, 10.2], "r²SCAN+rVV10": [-0.71, 0.37, 8.7, 9.4, 9.9], "optB88-vdW": [-0.73, 0.3, 9.4, 10.0, 10.4], "RPBE": [-0.73, 0.32, 9.2, 9.8, 10.3], "bonds_at_the_saddle": "Si–F 2.47 Å", "log10_prefactor": 12.7}, {"step": "SiF2CH3* + F* → SiF3CH3*", "times": "5/3", "note": "Its top is the highest of several saddles.", "rev-vdW-DF2": [-0.25, 0.18, 10.0, 10.3, 10.6], "r²SCAN+rVV10": [-0.08, 0.22, 9.6, 10.0, 10.3], "optB88-vdW": [-0.33, 0.17, 10.1, 10.4, 10.6], "RPBE": [-0.71, 0.26, 9.1, 9.6, 9.9], "bonds_at_the_saddle": "Si–F 2.22 Å", "log10_prefactor": 11.9}, {"step": "SiF3CH3* → SiF3CH3(g)", "times": "5/3", "rev-vdW-DF2": [0.29, 0.29, 12.7, 13.0, 13.1], "r²SCAN+rVV10": [0.44, 0.44, 11.1, 11.8, 12.2], "optB88-vdW": [0.39, 0.39, 11.6, 12.2, 12.5], "RPBE": [-0.2, 0.0, 13.0, 13.1, 13.1], "log10_prefactor": 15.6}, {"step": "Ru* → Ru(s)", "reaction_energy_eV": {"rev-vdW-DF2": -1.34, "r²SCAN+rVV10": -1.37, "optB88-vdW": -1.26, "RPBE": -1.24}}]}, {"dose": "SiH(CH3)3", "sum": "5/3 SiH(CH3)3(g) → 5/3 C2H2(g) + 5/3 SiCH3* + 25/6 H2(g)", "steps": [{"step": "SiH(CH3)3(g) → SiH(CH3)3*", "times": "5/3", "rev-vdW-DF2": [-0.42, 0.0, 5.0, 4.9, 4.9], "r²SCAN+rVV10": [-0.57, 0.0, 5.0, 4.9, 4.9], "optB88-vdW": [-0.51, 0.0, 5.0, 4.9, 4.9], "RPBE": [0.35, 0.35, -1.5, -0.7, 0.0]}, {"step": "SiH(CH3)3* → Si(CH3)3* + H*, with no saddle by assumption", "times": "5/3", "note": "Many starts of SiH(CH3)3* fell apart as they relaxed on the learned potential PET-MAD, so the simulation lets it split and rejoin with no saddle, beside any path that has one. DFT didn't test that.", "reaction_energy_eV": {"rev-vdW-DF2": -1.41, "r²SCAN+rVV10": -1.64, "optB88-vdW": -1.14, "RPBE": -0.78}}, {"step": "Si(CH3)3* → Si(CH3)2* + CH3*", "times": "5/3", "rev-vdW-DF2": [-0.53, 0.17, 10.9, 11.2, 11.4], "r²SCAN+rVV10": [-0.56, 0.16, 10.9, 11.2, 11.4], "optB88-vdW": [-0.43, 0.19, 10.6, 11.0, 11.2], "RPBE": [-0.43, 0.22, 10.3, 10.7, 11.0], "bonds_at_the_saddle": "Si–C 2.21 Å", "log10_prefactor": 12.7}, {"step": "Si(CH3)2* → SiCH3* + CH3*", "times": "5/3", "rev-vdW-DF2": [-0.56, 0.18, 10.8, 11.2, 11.4], "r²SCAN+rVV10": [-0.61, 0.17, 10.9, 11.2, 11.4], "optB88-vdW": [-0.45, 0.21, 10.5, 10.9, 11.2], "RPBE": [-0.41, 0.23, 10.2, 10.7, 11.0], "bonds_at_the_saddle": "Si–C 2.28 Å", "log10_prefactor": 12.7}, {"step": "CH3* → CH2* + H*", "times": "10/3", "rev-vdW-DF2": [-0.19, 0.44, 9.4, 10.0, 10.5], "r²SCAN+rVV10": [-0.24, 0.43, 9.4, 10.0, 10.5], "optB88-vdW": [-0.13, 0.49, 8.8, 9.6, 10.1], "RPBE": [-0.12, 0.48, 8.9, 9.6, 10.1], "bonds_at_the_saddle": "C–H 1.59 Å", "log10_prefactor": 13.8}, {"step": "CH2* → CH* + H*", "times": "10/3", "rev-vdW-DF2": [-0.59, 0.07, 12.9, 12.9, 13.0], "r²SCAN+rVV10": [-0.65, 0.06, 13.0, 13.0, 13.0], "optB88-vdW": [-0.57, 0.08, 12.7, 12.8, 12.8], "RPBE": [-0.55, 0.07, 12.8, 12.9, 12.9], "bonds_at_the_saddle": "C–H 1.50 Å", "log10_prefactor": 13.5}, {"step": "2 CH* → C2H2*", "times": "5/3", "rev-vdW-DF2": [0.42, 1.22, -0.2, 2.1, 3.7], "r²SCAN+rVV10": [0.53, 1.34, -1.6, 1.0, 2.7], "optB88-vdW": [0.45, 1.23, -0.4, 2.0, 3.6], "RPBE": [0.38, 1.17, 0.3, 2.5, 4.1], "bonds_at_the_saddle": "C–C 2.09 Å", "log10_prefactor": 12.8}, {"step": "C2H2* → C2H2(g)", "times": "5/3", "rev-vdW-DF2": [3.22, 3.22, -17.1, -11.2, -7.1], "r²SCAN+rVV10": [3.5, 3.5, -20.1, -13.7, -9.2], "optB88-vdW": [3.0, 3.0, -14.8, -9.3, -5.5], "RPBE": [2.42, 2.42, -8.7, -4.2, -1.1], "log10_prefactor": 17.1}, {"step": "2 H* → H2*, with no saddle by assumption", "times": "25/6", "note": "Many starts of H2* fell apart as they relaxed on the learned potential PET-MAD, so the simulation lets it split and rejoin with no saddle, beside any path that has one. DFT didn't test that.", "reaction_energy_eV": {"rev-vdW-DF2": 0.71, "r²SCAN+rVV10": 0.77, "optB88-vdW": 0.67, "RPBE": 0.66}}, {"step": "H2* → H2(g)", "times": "25/6", "rev-vdW-DF2": [0.52, 0.52, 9.1, 9.9, 10.5], "r²SCAN+rVV10": [0.69, 0.69, 7.3, 8.5, 9.3], "optB88-vdW": [0.44, 0.44, 9.9, 10.6, 11.1], "RPBE": [0.28, 0.28, 11.6, 12.0, 12.3], "log10_prefactor": 14.5}]}]}, "competing_reactions": {"fastest_steps_of_each_reactant_and_ligand": {"RuF5*": [{"step": "RuF5* → RuF4* + F*", "values": "as above"}, {"step": "RuF5* + Si* → RuF4* + SiF*", "rev-vdW-DF2": [-1.61, 0.45, 8.4, 9.2, 9.8], "r²SCAN+rVV10": [-1.63, 0.66, 6.1, 7.3, 8.2], "optB88-vdW": [-1.66, 0.43, 8.6, 9.4, 10.0], "RPBE": [-1.71, 0.47, 8.2, 9.0, 9.6], "bonds_at_the_saddle": "Ru–F 2.06 Å, F–Si 2.18 Å"}, {"step": "RuF5* + Si(CH3)3* → RuF4* + SiF(CH3)3*", "note": "In DFT further bonds parted beyond its top.", "rev-vdW-DF2": [-0.61, 0.48, 7.6, 8.5, 9.2], "r²SCAN+rVV10": [-0.48, 0.55, 6.9, 7.9, 8.7], "optB88-vdW": [-0.9, 0.4, 8.5, 9.3, 9.8], "RPBE": [-1.18, 0.68, 5.5, 6.8, 7.7], "bonds_at_the_saddle": "Ru–F 2.06 Å, F–Si 2.51 Å", "log10_prefactor": 12.8}, {"step": "RuF5* → RuF5(g)", "rev-vdW-DF2": [4.43, 4.43, -28.2, -20.2, -14.5], "r²SCAN+rVV10": [4.91, 4.91, -33.4, -24.4, -18.1], "optB88-vdW": [4.51, 4.51, -29.1, -20.9, -15.2], "RPBE": [2.82, 2.82, -11.1, -6.0, -2.5], "log10_prefactor": 18.8}], "SiH(CH3)3*": [{"step": "SiH(CH3)3* → Si(CH3)3* + H*, with no saddle by assumption", "values": "as above"}, {"step": "SiH(CH3)3* → SiH(CH3)3(g)", "rev-vdW-DF2": [0.42, 0.42, 11.2, 11.8, 12.3], "r²SCAN+rVV10": [0.57, 0.57, 9.6, 10.5, 11.1], "optB88-vdW": [0.51, 0.51, 10.3, 11.1, 11.6], "RPBE": [-0.35, 0.0, 13.0, 13.1, 13.1], "log10_prefactor": 15.6}, {"step": "SiH(CH3)3* → Si(CH3)3* + H*", "rev-vdW-DF2": [-1.41, 0.14, 11.4, 11.7, 11.9], "r²SCAN+rVV10": [-1.64, 0.17, 11.1, 11.4, 11.7], "optB88-vdW": [-1.14, 0.13, 11.6, 11.8, 12.0], "RPBE": [-0.78, 0.0, 12.9, 12.9, 12.9], "bonds_at_the_saddle": "Si–H 1.50 Å", "log10_prefactor": 12.9}]}, "the_precursor_alone": {"gases_given_off_less_taken_up_per_nm2": {"RuF5(g)": -12, "RuF4(g)": 12, "[RuF5]2(g)": -0.2}, "left_on_each_nm2": {"F*": 15}, "doubt": "On a real face they may stay, or react in another way.", "one_of_its_routes": "RuF5(g) → RuF4(g) + F*", "steps": [{"step": "RuF5(g) → RuF5*", "rev-vdW-DF2": [-4.43, 0.0, 1.9, 3.3, 3.7], "r²SCAN+rVV10": [-4.91, 0.0, 0.1, 2.0, 3.2], "optB88-vdW": [-4.51, 0.0, 1.5, 3.7], "RPBE": [-2.82, 0.0, 3.8, 3.7, 3.7]}, {"step": "RuF5* → RuF4* + F*", "values": "as above"}, {"step": "RuF4* → RuF4(g)", "rev-vdW-DF2": [4.07, 4.07, -24.4, -17.0, -11.8], "r²SCAN+rVV10": [4.28, 4.28, -26.6, -18.8, -13.4], "optB88-vdW": [4.19, 4.19, -25.6, -18.0, -12.7], "RPBE": [2.42, 2.42, -6.8, -2.5, 0.6], "log10_prefactor": 18.8}]}, "by_thermodynamics": {"RuF5": "none", "SiH(CH3)3": {"reaction": "Ru(s) + SiH(CH3)3(g) → RuSi(s) + 1/2 C(s) + 5/2 CH4(g)", "electronic energy, and free energy at 200, 300 and 400 °C with each gas at 1 bar, in eV": {"rev-vdW-DF2": [-1.58, -2.31, -2.47, -2.61], "r²SCAN+rVV10": [-1.66, -2.39, -2.54, -2.69], "optB88-vdW": [-1.34, -2.07, -2.23, -2.37], "RPBE": [-1.55, -2.28, -2.44, -2.58]}}}}, "simulated_growth": {"about": "Simulated every 25 °C. Growth is the metal's atoms a nm² in the last cycle, and counts from 0.15. That deposit may then still be changing, by tenfold or more. What one reactant deposits otherwise is named at about that share, and etching is a net loss of the metal. Such rates assume an endless supply of gas. Self-limited growth needn't be saturated, since the cycle may clear the residues that stop a reactant by itself. A window is where growth is self-limited, the metal's share of the deposit is within 9 at.% of the film's, the precursor doesn't go on depositing with its residues, and no foreign solid is named. One is named only if it's favoured at the end of every dose (in unlimited growth, of the precursor's), among the elements and the incomplete set of compounds, nearly all binary, that were calculated. The face also has to hold over one atom a nm² of each of its foreign elements, even if only in whole ligands, so a solid may be favoured within a window too. Of several, the one that gains most for each of its atoms is named, though another may be more stable. Where the cycles swing, and no solid passes that test in all of them, one that passes it in over half of them is named. All four functionals put every checked deposition from a halide, a carbonyl or RuO4 too far uphill, by about half of its enthalpy's mean size, so a lack of growth, or etching, may be false even where they agree.", "doubt": "That rate is an upper bound, and the pressure can be several powers of ten off, so any etching, onset or end of growth there is unsure. At 150 °C in rev-vdW-DF2 the cycles don't settle, but swing, and their mean is given. Such swings need the model's uniform layer, and may not be real.", "rev-vdW-DF2": {"°C": [100, 150, 250, 350], "Ru in a cycle": [0], "Ru from the precursor alone": [0, 0, 0, 0, 0, 0, 0], "still_changing_in_the_last_cycle": "75 °C", "earlier_cycles_that_did_grow_where_the_last_doesn't,_if_ten_or_more": {"100 °C": 11}, "where_the_layer_swings_from_cycle_to_cycle_so_that_the_last_ones'_mean_is_given": "150 °C", "at_125_°C_where_the_cycles_give_no_growth": {"most_limiting_step": "2 CH* → C2H2*, in the dose and purge of SiH(CH3)3. Its barrier on the bare face is 1.22 eV. Made ten times faster both ways, it raises the growth a few cycles later from 0.098 to 0.57, the most of 32 tried that pile up no residue."}}, "r²SCAN+rVV10": {"outcomes": {"50 to 150 °C": "no growth of Ru, with solid C favoured", "175 to 650 °C": "self-limited growth, with solid C favoured"}, "°C": [100, 150, 250, 350], "Ru in a cycle": [0, 3.9], "Ru from the precursor alone": [0, 0, 0, 0, 0, 0, 0], "still_changing_in_the_last_cycle": "75 °C", "at_150_°C_where_the_cycles_give_no_growth": {"left_on_each_nm2": {"SiF*": 8.8, "H*": 3.5, "SiCH3*": 0.41}, "most_limiting_step": "RuF5* → RuF4* + F*, in the dose and purge of RuF5. Its barrier on the bare face is 0.39 eV. Made ten times faster both ways, it raises the growth a few cycles later from 0.045 to 0.085, the most of 18 tried that pile up no residue."}}, "optB88-vdW": {"outcomes": {"50 to 100 °C": "no growth of Ru, with solid C favoured", "125 to 650 °C": "self-limited growth, with solid C favoured"}, "°C": [100, 150, 250, 350], "Ru in a cycle": [4.9], "Ru from the precursor alone": [0, 0, 0, 0, 0, 0, 0], "still_changing_in_the_last_cycle": "75 °C", "where_the_layer_swings_from_cycle_to_cycle_so_that_the_last_ones'_mean_is_given": "150 °C", "at_100_°C_where_the_cycles_give_no_growth": {"most_limiting_step": "2 CH* → C2H2*, in the dose and purge of RuF5. Its barrier on the bare face is 1.23 eV. Made ten times faster both ways, it raises the growth a few cycles later from 0.04 to 0.16, the most of 19 tried that pile up no residue."}}, "RPBE": {"°C": [100, 150, 250, 350], "Ru in a cycle": [0, 0, 0], "Ru from the precursor alone": [0, 0, 0, 0, 0, 0, 0], "at_300_°C_where_the_cycles_give_no_growth": {"left_on_each_nm2": {"SiCH3*": 6.1, "C2*": 2.7, "CHC*": 0.45}, "most_limiting_step": "RuF* → Ru* + F*, in the dose and purge of RuF5. Made ten times faster both ways, it raises the growth a few cycles later from 0.13 to 0.59, the most of 40 tried that pile up no residue. It makes a bare adatom, which real growth may not need."}}, "rev-vdW-DF2, if every adsorbate crowds every other": {"50 to 600 °C": "no growth of Ru", "650 °C": "etching, with solid C favoured"}, "rev-vdW-DF2, if a metal atom can join or leave the film with one halogen, as at a kink": {"50 to 100 °C": "no growth of Ru, with solid C favoured", "125 to 500 °C": "self-limited growth, with solid C favoured", "525 to 650 °C": "etching, with solid C favoured"}}, "one_simulated_cycle": {"about": "Only the largest amounts are given.", "doses": [{"dose": "RuF5", "gases_given_off_less_taken_up": {"RuF4(g)": 33, "[RuF5]2(g)": -15, "HF(g)": 8.2, "RuF5(g)": -4.4, "C2H2(g)": 3.8, "SiF4(g)": 3.6, "SiF3CH3(g)": 3.3}, "left_after_its_purge": {"F*": 6.2, "C2*": 4.4}}, {"dose": "SiH(CH3)3", "gases_given_off_less_taken_up": {"H2(g)": 20, "SiH(CH3)3(g)": -11, "C2H2(g)": 5.6, "HF(g)": 0.91, "CH4(g)": 0.29}, "left_after_its_purge": {"CH*": 5.9, "SiCH3*": 5.8, "C2*": 0.96}}]}, "simulated_window_up_to_400_°C": {"rev-vdW-DF2": "none", "r²SCAN+rVV10": "none", "optB88-vdW": "none", "RPBE": "none", "agreement": "No functional has one.", "rev-vdW-DF2, if every adsorbate crowds every other": "none", "rev-vdW-DF2, if a metal atom can join or leave the film with one halogen, as at a kink": "none", "self-limited growth, without the window's other conditions": {"rev-vdW-DF2": "150 to 400 °C", "r²SCAN+rVV10": "175 to 400 °C", "optB88-vdW": "125 to 400 °C", "RPBE": "325 to 400 °C"}}}